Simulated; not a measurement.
{"formula": "NaBH4", "space_group": "P4_2/nmc", "property": "point defect", "of": {"defect": "Ge on B's site"}, "method": {"name": "HSE06 supercell at one k-point, with the atoms held where r²SCAN left them after a search in PBEsol, and corrected for its size", "program": "VASP 6.6.1, with our DFT code for the band gap and the permittivities, and pydefect 0.10.1 for the correction"}, "notes": ["Charges from +1 to −1 were calculated, in a supercell of 96 atoms whose images lie 10.4 Å apart. There, at one mean-value k-point, away from Γ, VASP relaxed twelve defect structures with PBEsol, and then, with r²SCAN, the best at each charge that the defect held. A relaxation stops, often at its first step in the second functional, once it is predicted to gain under 4 meV more in the first or 8 meV in the second, and that gain is counted. One that runs out of steps may have up to 50 meV left. The size correction (after Kumagai and Oba) uses a static permittivity of 4.9 to 7.6 by axis.", "Only the nearest neighbours are listed, so longer bonds may be left out.", "The remaining notes are on the crystal's structure and ground state.", "The gap in r²SCAN is typically 20 to 30% too narrow, by our tests."], "caution": "Some of these results are doubtful; see the notes after them.", "structure": {"origin_choice": 2, "cell": {"a": 4.294, "c": 5.802}, "sites": [["Na", "2a", 0.75, 0.25, 0.75], ["B", "2b", 0.75, 0.25, 0.25], ["H", "8g", 0.25, 0.5175, 0.6295]], "relaxed_in": "r²SCAN", "starting_structure": "a calculated one from the Materials Project"}, "values": {"host_band_gap_eV": 7.62, "stable_charges": [1, -1], "transition_levels": [{"charges": "+1/-1", "above_valence_band_eV": 5.1, "below_conduction_band_eV": 2.52}]}, "ground_state": {"method": "r²SCAN", "program": "our DFT code", "energy_above_hull_meV_per_atom": 0, "magnetic_order": "none"}, "notes_on_the_results": {"notes": ["VASP then ran HSE06 on three of the defect's structures and on the perfect cell, with the atoms held. Those are the states that were stable in r²SCAN or might become so, and the hybrid hasn't tested any other charge. The valence-band top is the perfect cell's highest level, moved by r²SCAN's step from its k-point to the true top, and the gap of 7.6 eV is HSE06's by our DFT code.", "As the Fermi level rises through the gap, the defect's charge goes from +1 to −1. (+1/−1) lies 5.10 eV above the valence-band top and 2.52 eV below the conduction-band bottom. It takes more than one electron at once (negative U), and there the charge 0 lies 0.21 eV higher.", "Counting from the valence-band top, the study from r²SCAN's energies, in the same gap, has (+1/−1) at 5.05 eV.", "At a charge of +1, it has 4 H at 1.52 Å, where B had 4 H at 1.22 Å. At a charge of −1, it has 4 H at 1.58 to 1.84 Å, where B had 4 H at 1.22 Å, and 2 H atoms have moved 1.2 to 1.3 Å off their sites.", "At a charge of −1, HSE06 leaves a force of 0.7 eV/Å, net of any in the perfect cell, on an atom, so that state might gain up to some tenths of an eV by relaxing.", "At a charge of −1 at least one starting structure didn't settle, or rearranged the whole cell, and is left out.", "HSE06 often makes so wide a gap too narrow, by a few tenths of an eV or, in the widest, by over 2 eV, so levels may lie further from one edge or both than is given, and one just inside the true gap may be missed."], "on_the_method": {"known_error": "Twenty donors' levels were 0.13 eV from measured ones on average, but the eight deeper than 0.1 eV were 0.3 off and the worst 1.2."}}, "run_times": {"this_property": ["Our DFT code, r²SCAN single point, 2 runs (12 atoms): 5 s (96 k-points) and 5 s (360 k-points) on 4 vCPUs (Intel Xeon).", "Our DFT code, HSE06 single point with band energies (12 atoms, 54 k-points, bands at 4 k-points): 10 s on 16 vCPUs (AMD EPYC).", "Our DFT code, r²SCAN single point with band energies (12 atoms, 245 k-points, bands at 4 k-points): 4 s on 4 vCPUs (AMD EPYC).", "Our DFT code, r²SCAN DFPT Γ-point phonons, permittivity and Born charges with their ground state (12 atoms, 96 k-points, further k-points of its own for the field's response): 17 s on 4 vCPUs (Intel Xeon Platinum 8488C).", "pydefect, finite-size charge corrections, 12 runs: 2 to 3 s each on 4 vCPUs, summing to 27 s.", "Its runs, timed or not, include those on the perfect crystal, and the semilocal search for the defect's structures."]}}